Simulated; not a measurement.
{"formula": "SrNiSn4", "space_group": "Cmcm", "property": "orbital make-up of the electronic states", "method": {"name": "r²SCAN, with Löwdin's projections of the states", "program": "our DFT code", "known_error": "In our tests on 61 crystals, our DFT code and VASP agreed within 0.05 eV on a centre and 1 point on a share nine times in ten, but another choice of orbitals often changes a share by 10 to 60% of itself, and typically moves a centre by 0.1 eV, or by 0.3 for an early metal's d and 0.7 for a metal's p."}, "notes": ["Our DFT code projects the states on free atoms' orbitals, made orthogonal by Löwdin's method, and our own script averages over energy, so counts and shares are approximate.", "A shell's centre is the mean energy of the middle 80% of its filled states, over all its element's atoms, and its marks are the means around their 10% and 90% points. Its count includes its share of the bonds, so a formally empty shell has one too.", "Energies are from the Fermi level, and states are counted down to −12 eV, or −17 for Sn 5s and Sn 5p. A shell may have gaps between its marks, so its centre is a mean and needn't be a level. Weight in a distant band can pull a mark far out, and the centre too.", "Densities of states are of both spins, and are converged to about 5%, except beside narrow peaks and in dips. Those at the Fermi level are averaged over about 0.1 eV, so beside a steep edge they take in its tail.", "The rest of the states lies in shells that aren't named, such as most elements' outer s, or in no orbital, as between the atoms. Most metals' empty p shells aren't projected on, so their neighbours' counts and shares take in part of that weight.", "The empty d shell of Sr is projected on for the shares, and not for the counts.", "The d shell of Sr is wide enough to take in part of the neighbours' states, so its weight at the Fermi level can be too high.", "These states are calculated without spin–orbit coupling, which would split Sn 5p.", "The remaining notes are on the crystal's structure and ground state.", "r²SCAN puts grey tin, the reference for Sn, about 0.1 eV per atom too far below white tin, the metal (against the real difference in Mehl et al., arXiv:2010.07168). So a metal's formation energy can be about 0.1 eV too high for each Sn atom, as our fit to measured intermetallics also finds, with a wide scatter. That changes its energy above the hull only where elemental Sn is a competing phase."], "structure": {"cell": {"a": 4.446, "b": 18.52, "c": 7.166}, "sites": [["Sr", "4c", 0, 0.3849, 0.25], ["Ni", "4c", 0, 0.7131, 0.25], ["Sn", "4a", 0, 0, 0], ["Sn", "4c", 0, 0.5747, 0.25], ["Sn", "8f", 0, 0.193, 0.0403]], "relaxed_in": "r²SCAN", "starting_structure": "a calculated one from the Alexandria database"}, "values": {"filled_shells": {"Ni 3d": {"electrons_per_atom": 9.0, "centre_eV": -2.08, "lower_mark_eV": -3.2, "upper_mark_eV": -1.1}, "Sn 5s": {"electrons_per_atom": 1.6, "centre_eV": -7.19, "lower_mark_eV": -10.0, "upper_mark_eV": -2.3}, "Sn 5p": {"electrons_per_atom": 2.8, "centre_eV": -3.17, "lower_mark_eV": -7.7, "upper_mark_eV": -0.7}}, "states_at_the_fermi_level_per_eV_per_atom": 0.49, "mean_states_per_eV_per_atom_in_ranges_from_the_fermi_level": {"−1.5 to 0 eV": 0.52, "−0.3 to 0 eV": 0.46, "0 to 0.3 eV": 0.45, "0 to 1.5 eV": 0.46}, "shares_at_the_fermi_level_percent": {"Sn 5p": 56, "Ni 3d": 17, "Sn 5s": 12, "Sr 4d": 10, "the rest": 5}, "states_at_the_fermi_level_per_eV_per_atom_of_its_element": {"Sr 4d": 0.3, "Ni 3d": 0.51, "Sn 5s": 0.09, "Sn 5p": 0.41}}, "ground_state": {"method": "r²SCAN", "program": "our DFT code", "energy_above_hull_meV_per_atom": 68, "magnetic_order": "none"}, "notes_on_the_results": {"notes": ["Within 1.5 eV of the Fermi level the density of states, per eV and atom and averaged over about 0.1 eV, is highest (0.75) at the lower end of that range. Within 1.5 eV of the Fermi level it is lowest (0.38) at +0.35 eV."]}, "run_times": {"this_property": ["Our DFT code, r²SCAN single point with density of states, 2 runs (12 atoms, 320 k-points, 2,025-point k-mesh for the density of states): 80 to 93 s each on 16 vCPUs (Intel Xeon).", "Of these, the runs added for the analysis of the shells (methods run: r²SCAN) used 25 vCPU-minutes.", "Of these, the runs added for the analysis of the Fermi level (methods run: r²SCAN) used 21 vCPU-minutes.", "A calculation may also rest on runs that weren't added for it."]}}